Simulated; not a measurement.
{"formula": "RhSbBr6", "space_group": "C2", "property": "Mössbauer parameters", "of": {"nucleus": "121Sb"}, "method": {"name": "r²SCAN+rVV10", "program": "dft", "known_error": "In our tests its isomer shifts missed 16 measured ones by 0.5 mm/s on average, and its quadrupole couplings missed 83 measured ones of various elements, three of them Sb's, by 10% in the median."}, "notes": ["The parameters are for atoms at rest. Velocities are for the γ ray of 37.13 keV. The coupling is eQVzz, for the ground level's tabulated quadrupole moment Q of −543 mb (Stone, IAEA, INDC(NDS)-0833, 2021).", "The isomer shift is against InSb, from the density at the nucleus by a straight line that is fitted to the measured shifts of 16 sites. In our tests that line put InSb itself at +0.47 mm/s, and not at zero. How well it ranks similar crystals hasn't been tested.", "Spin–orbit coupling is left out, which can move the gradients at and beside Sb. In our tests it moved some heavy elements' by next to nothing, and Bi's in Bi₂Se₃ by over half."], "caution": "The crystal's structure or ground state is in some doubt; see the notes after the results.", "values": {"sites": {"Sb": {"isomer_shift_mm_per_s": -9.8, "quadrupole_coupling_mm_per_s": -1.62, "Vzz_1e21_V_per_m2": 3.7, "asymmetry": 0.2, "Vzz_axis": "at 64° to its shortest bond (to Br)"}}}, "structure": {"cell": {"a": 6.695, "b": 11.628, "c": 6.531, "beta": 109.6}, "sites": [["Rh", "2a", 0, 0, 0], ["Sb", "2a", 0, 0.3328, 0], ["Br", "4c", 0.2252, 1.0026, 0.7632], ["Br", "4c", 0.2312, 0.1476, 0.248], ["Br", "4c", 0.2254, 0.8494, 0.2443]], "relaxed_in": "r²SCAN+rVV10", "starting_structure": "a calculated one from the Open Quantum Materials Database"}, "ground_state": {"method": "r²SCAN+rVV10", "program": "dft", "energy_above_hull_meV_per_atom": 39, "magnetic_order": "none"}, "notes_on_the_results": {"notes": ["By Löwdin's projections, Sb's valence shell holds 1.98 s and 2.13 p electrons, of which the p orbital along the axis of Vzz holds 0.69 electrons, and the two across it 0.72 each on average. These counts move charge from anions to cations, so they compare only between sites with like neighbours, and to about 0.03 electron. In our tests an imbalance of under 0.2 electron followed the gradient poorly. In a few test crystals an s electron was worth about −19 mm/s of shift, and a p electron +1.", "The remaining notes are on the crystal's structure and ground state.", "In our tests on compounds of Rh, Ir, Pd, Pt or Au with oxygen or a halogen, so narrow a gap in r²SCAN+rVV10 was typically 45 to 65% narrower than HSE06's, which may itself be too wide."]}, "run_times": {"this_property": ["r²SCAN+rVV10 single point with electric field gradients (8 atoms, 180 k-points): 47 s on 4 vCPUs (Intel Xeon).", "r²SCAN+rVV10 single point (8 atoms, 180 k-points): 50 s on 4 vCPUs (Intel Xeon).", "Together these used 6.5 vCPU-minutes."]}}